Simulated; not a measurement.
{"formula": "Ca2Ag5Ga5", "space_group": "Pmmm", "property": "electric field gradients and quadrupole couplings", "method": {"name": "r²SCAN", "program": "dft", "known_error": "In our tests on 74 crystals, 83 quadrupole couplings of various elements lay typically 10% from the measured ones, and within 25% four times in five, though small ones can be far off."}, "notes": ["The gradients are for atoms at rest. Vzz is the tensor's principal value of largest size. A coupling is the size of eQVzz/h, for the isotope's tabulated quadrupole moment Q (Stone, IAEA, INDC(NDS)-0833, 2021). A site's number counts its element's sites in the structure's order."], "caution": "Some of these results are doubtful; see the notes after them.", "values": {"sites": {"Ca1": {"Vzz_1e21_V_per_m2": 2.09, "asymmetry": 0.14, "isotope": "43Ca", "quadrupole_coupling_size_MHz": 2.06, "highest_NQR_line_MHz": 0.44}, "Ca2": {"Vzz_1e21_V_per_m2": 1.67, "asymmetry": 0.53, "isotope": "43Ca", "quadrupole_coupling_size_MHz": 1.65, "highest_NQR_line_MHz": 0.343}, "Ag1": {"Vzz_1e21_V_per_m2": 6.25, "asymmetry": 0.61}, "Ag2": {"Vzz_1e21_V_per_m2": -4.34, "asymmetry": 0.0}, "Ag3": {"Vzz_1e21_V_per_m2": -3.49, "asymmetry": 0.21}, "Ga1": {"Vzz_1e21_V_per_m2": -3.14, "asymmetry": 0.22, "Vzz_axis": "along a", "isotope": "69Ga", "quadrupole_coupling_size_MHz": 13.0, "highest_NQR_line_MHz": 6.55}, "Ga2": {"Vzz_1e21_V_per_m2": -3.37, "asymmetry": 0.08, "Vzz_axis": "along a", "isotope": "69Ga", "quadrupole_coupling_size_MHz": 13.9, "highest_NQR_line_MHz": 6.97}}}, "structure": {"cell": {"a": 4.455, "b": 5.412, "c": 9.604}, "sites": [["Ca", "1a", 0, 0, 0], ["Ca", "1g", 0, 0.5, 0.5], ["Ag", "1d", 0.5, 0, 0.5], ["Ag", "2q", 0, 0, 0.321], ["Ag", "2r", 0, 0.5, 0.164], ["Ga", "1f", 0.5, 0.5, 0], ["Ga", "4v", 0.5, 0.253, 0.2531]], "relaxed_in": "r²SCAN", "starting_structure": "a calculated one from the Alexandria database"}, "ground_state": {"method": "r²SCAN", "program": "dft", "energy_above_hull_meV_per_atom": 62, "magnetic_order": "none"}, "notes_on_the_results": {"notes": ["At Ga1, a coarser mesh of k-points changes the gradient by 6%.", "By Löwdin's projections, Ga1's p orbital along the axis of Vzz holds 0.96 electrons, and the two across it 0.75 each on average; Ga2's p orbital along the axis of Vzz holds 0.98 electrons, and the two across it 0.81 each on average. These counts move charge from anions to cations, so they compare only between sites with like neighbours, and to about 0.03 electron. In our tests such counts followed large changes of a gradient, but not always those of about 10%.", "At Ca1, Ca2, Ag1, Ag2 and Ag3, a coarser mesh of k-points may change the gradient by up to a quarter, or by 0.04 × 10²¹ V/m² where it is small."]}, "run_times": {"this_property": ["r²SCAN single point with electric field gradients, 2 runs (12 atoms): 13 s (392 k-points) and 15 s (792 k-points) on 16 vCPUs (AMD EPYC).", "r²SCAN single point (12 atoms, 392 k-points): 16 s on 16 vCPUs (AMD EPYC).", "Together these used 12 vCPU-minutes."]}}